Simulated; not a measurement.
{"formula": "RbOsO4F", "space_group": "C2/m", "property": "Mössbauer parameters", "of": {"nucleus": "189Os"}, "method": {"name": "r²SCAN", "program": "dft", "known_error": "These runs use's own PAW data, which differ from the ground state's."}, "notes": ["The parameters are for atoms at rest. Velocities are for the γ ray of 36.2 keV. The coupling is eQVzz, for the ground level's tabulated quadrupole moment Q of +860 mb (Stone, IAEA, INDC(NDS)-0833, 2021).", "The isomer shift is against a source of ¹⁸⁹Ir, from the density at the nucleus by a straight line that is fitted to the measured shifts of 5 sites. So few sites, none of them in an alloy, make the known error itself unsure, and three of them are complex ions, which we calculated in salts of our own choice. We haven't compared this nucleus's calculated couplings with measured ones.", "Spin–orbit coupling is left out, which can move the gradients at and beside Os. In our tests it moved some heavy elements' by next to nothing, and Bi's in Bi₂Se₃ by over half.", "The remaining notes are on the crystal's structure and ground state.", "The gap in r²SCAN is typically 20 to 30% too narrow, by our tests.", "With spin–orbit coupling a gap in r²SCAN is usually too narrow, so it needn't be nearer the real one than the gap without."], "structure": {"cell": {"a": 9.128, "b": 8.813, "c": 7.897, "beta": 95.57}, "sites": [["Rb", "4i", 0.1707, 0, 0.1808], ["Os", "4i", 0.3378, 0, 0.7491], ["O", "4i", 0.237, 0, 0.5548], ["O", "4i", 0.4869, 0, 0.3125], ["O", "8j", 0.1566, 0.3345, 0.136], ["F", "4i", 0.1235, 0, 0.8304]], "relaxed_in": "r²SCAN", "starting_structure": "a calculated one from the Alexandria database"}, "values": {"sites": {"Os": {"isomer_shift_mm_per_s": -3.41, "quadrupole_coupling_mm_per_s": 6.42, "Vzz_1e21_V_per_m2": 9.01, "asymmetry": 0.39, "Vzz_axis": "towards a neighbouring O"}}}, "ground_state": {"method": "r²SCAN", "program": "dft", "energy_above_hull_meV_per_atom": 0, "magnetic_order": "none"}, "notes_on_the_results": {"notes": ["By Löwdin's projections in the DFT code, Os's d orbitals hold 5.36 electrons, and dxy + dx²−y² − (dxz + dyz)/2 − dz² is +0.05, with z along the axis of Vzz. These counts move charge from anions to cations, so they compare only between sites with like neighbours, and to about 0.03 electron. A positive imbalance makes Vzz more positive, but uneven p orbitals, which aren't counted, often outweigh it."]}, "run_times": {"this_property": ["r²SCAN single point with electric field gradients (14 atoms, 147 k-points): 37 s on 4 vCPUs (Intel Xeon).", "r²SCAN single point (14 atoms, 147 k-points): 14 s on 16 vCPUs (Intel Xeon).", "Together these used 6.2 vCPU-minutes."]}}